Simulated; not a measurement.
{"formula": "HfTaFe", "space_group": "I4mm", "property": "magnetocrystalline anisotropy and orbital moments", "method": {"name": "r²SCAN with spin–orbit coupling, in the projected form, by second variation, summed by tetrahedra", "program": "dft", "known_error": "On 20 ferromagnetic metals in our tests, given their measured structures and orders, it had the measured easy direction for 16 and the anisotropy constant within a factor of two for 10, but another order can reverse its sign. r²SCAN has no unique form for spins that can tilt. On 60 random magnets with small cells, in the DFT code but with smearing, older PAW data and coarser k-meshes, the spin–orbit part in its multicollinear form, which we trust less, differed from the projected form's by a median of 21%, and had the other sign for 6. In the projected form, second variation came within 10% of self-consistent runs for 56 of the 58 of those that had both."}, "notes": ["With so heavy an element, second variation can be a third off a self-consistent result.", "The anisotropy is for 0 K, and includes the dipolar energy. We haven't tested the orbital moments against measurements.", "The remaining notes are on the crystal's structure and ground state.", "r²SCAN puts the magnetic metals Cr, Fe and Co too low in energy beside many of their compounds, so one that has been made can seem unstable, most of all where that element is among its competing phases.", "r²SCAN can give a metal moments that are too large, or that the real one lacks, and can choose the wrong order."], "values": {"anisotropy_constant_MJ_per_m3": -2.48, "anisotropy_energy_meV_per_magnetic_atom": -0.77, "easy_plane_at_right_angles_to": "c", "direction_is_clear_of_the_k_point_error": true, "field_that_turns_it_out_of_the_plane_T": 30, "spin_magnetisation_T": 0.2, "orbital_moments_μB": {"spins along c": {"Hf": -0.021, "Ta": -0.025, "Fe": 0.028}, "spins along [110]": {"Hf": -0.024, "Ta": -0.024, "Fe": 0.041}}}, "structure": {"cell": {"a": 3.137, "c": 10.151}, "sites": [["Hf", "2a", 0, 0, 0], ["Ta", "2a", 0, 0, 0.304], ["Fe", "2a", 0, 0, 0.6647]], "relaxed_in": "r²SCAN", "starting_structure": "a calculated one from the Alexandria database"}, "ground_state": {"method": "r²SCAN", "program": "dft", "energy_above_hull_meV_per_atom": 96, "magnetic_order": "ferromagnetic"}, "notes_on_the_results": {"notes": ["Spin–orbit coupling is added to the collinear state by second variation. In r²SCAN the spin moments within atomic spheres are Hf −0.13, Ta −0.22, Fe 1.59 μB.", "The spins lie in the plane at right angles to c. Along c they cost 0.77 meV per magnetic atom more, so K = −2.48 MJ/m³, to within about 0.17 from the k-points and how they are summed.", "In meV per magnetic atom, the energy along [110] less that along c is made of −0.66 from spin–orbit coupling in second variation with smearing, −0.11 from removing the smearing and −0.01 from the dipolar fields between the atoms (without a sample's shape). Half the change in each element's spin–orbit energy is Hf −0.84, Ta +0.00, Fe +0.15. That splits what two elements cause together equally between them, and would add up to the first part if second order were exact.", "Orbital moments are means over a site's atoms, projected on orthogonalised (Löwdin) atomic orbitals, in second variation, and positive where parallel to the atom's spin.", "As a magnet it has no easy axis, and so no magnetic hardness.", "The dipolar part is summed over the spin density of the run without spin–orbit coupling. It leaves out each atom's field on itself, taking an atom to be all the points that lie nearest to it.", "In its projected form, r²SCAN sees the spin density only along the direction that is being tested, so a tilt of the spins away from that direction has no exchange field.", "The finest k-mesh has 23,328 points. The directions' energies are summed on it by tetrahedra, which have no smearing but converge more slowly with the k-mesh. The density, the spin and orbital moments and the elements' shares have a Gaussian smearing of 0.1 eV. The PAW data and the cutoff, of 561 eV, are the defaults of the DFT code."]}, "run_times": {"this_property": ["r²SCAN single point (3 atoms, 864 k-points, spin-polarised): 12 s on 4 vCPUs (Intel Xeon).", "NumPy and SciPy, dipolar sum over the spin density: 1 s on 4 vCPUs (Intel Xeon).", "r²SCAN single point with force-theorem magnetic anisotropy, continued from the converged state, 2 runs (3 atoms, 864 k-points, spin-polarised): 2.0 min (6,912-point k-mesh for the non-self-consistent bands) and 5.0 min (23,328-point k-mesh for the non-self-consistent bands) on 4 vCPUs (Intel Xeon).", "Together these used 29 vCPU-minutes."]}}